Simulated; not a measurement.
{"formula": "Ba3SrTe2O9", "space_group": "P-3m1", "property": "plasma frequency and Fermi velocity", "method": {"name": "r²SCAN", "program": "The DFT code and BoltzTraP2 26.3.1", "known_error": "In our tests on 28 metals, its plasma frequencies missed the measured ones by 13% in the median and were mostly too high, most of all in the magnets Fe and FeSn, at 1.7 and 2.6 times the measured."}, "caution": "Some of these results are doubtful; see the notes after them.", "structure": {"cell": {"a": 6.115, "c": 7.451}, "sites": [["Ba", "1a", 0, 0, 0], ["Ba", "2d", "1/3", "2/3", 0.3204], ["Sr", "1b", 0, 0, 0.5], ["Te", "2d", "1/3", "2/3", 0.8324], ["O", "3e", 0.5, 0, 0], ["O", "6i", 0.1823, 0.8177, 0.6862]], "relaxed_in": "r²SCAN", "starting_structure": "a calculated one from the Alexandria database"}, "values": {"plasma_frequency_eV": null, "rms_fermi_velocity_1e5_m_per_s": null, "resistivity_times_mean_free_path_1e-16_ohm_m2": null}, "ground_state": {"method": "r²SCAN", "program": "dft", "energy_above_hull_meV_per_atom": 100, "magnetic_order": "none"}, "notes_on_the_results": {"notes": ["The sums over the Fermi surface are at 300 K, without spin–orbit coupling. The plasma frequency is Drude's, unscreened. All electrons are taken to have one mean free path λ, which isn't calculated. Correlations that make electrons heavier are left out. The figures below failed a check, so they are only a guide, and aren't given as values.", "The plasma frequency is 0.83 eV in the ab plane and 0.16 along c, with a root mean square of 0.68. The root-mean-square velocity is 5.94 × 10⁵ m/s. On their own k-mesh, these sums have 0.008 states per eV and atom at the Fermi level.", "The resistivity times λ is 426 × 10⁻¹⁶ Ω m² in the ab plane and 11000 along c, with a harmonic mean of 626. A product of over 999 isn't given as a value, since it is only rough, and the k-mesh's noise can make it far too low.", "With under 0.02 states per eV and atom at the Fermi level the sums are unsure, since the k-meshes may miss or misjudge such small pockets of carriers.", "These figures aren't quite converged: between the two densest k-meshes that were used, the lowest, the middle and the highest plasma frequency differ by 0.00, 0.04 and 0.04 eV, and their root mean square by 5%.", "A plasma frequency under 0.2 eV may be mostly the k-mesh's noise.", "A check of the slopes at some points suggests that the interpolation makes the plasma frequency about 4% too high.", "The remaining notes are on the crystal's structure and ground state.", "The ground state's bands, in r²SCAN, touch or overlap only slightly, and that functional can close a real gap."]}, "run_times": {"this_property": ["r²SCAN single point with band energies, 27 runs (15 atoms, 5×5×5 k-mesh): from 5 s (bands at 55 k-points) to 54 s (bands at 1,523 k-points) on 16 vCPUs (AMD EPYC), summing to 14 min.", "BoltzTraP2, band interpolation and Boltzmann transport, 5 runs (15 atoms, 2 bands): from 2 s (55 irreducible k-points) to 15 s (1,676 irreducible k-points) on 4 vCPUs (AMD EPYC), summing to 27 s.", "BoltzTraP2, band interpolation and Boltzmann transport, 2 runs (15 atoms, 2 bands): 1.9 min (5,438 irreducible k-points) and 25 min (16,754 irreducible k-points) on 32 vCPUs (AMD EPYC).", "Together these used 18 vCPU-hours."]}}